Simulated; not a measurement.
{"formula": "Al7BN8", "space_group": "Cm", "property": "vacancy", "of": {"defect": "B vacancy", "charge": 0}, "method": {"name": "r²SCAN supercell, relaxed in a fixed cell", "program": "dft", "known_error": "In 25 pure metals the vacancy's energy was 0.3 eV from the measured one on average and up to 1.1 eV off, and five vacancies other than O's in compounds with a gap were 0.2 to 1.1 eV too low; no alloy or metallic compound was checked, and of magnetic compounds only two oxides, whose O vacancies were 0.3 and 0.9 eV too high."}, "notes": ["It is in a supercell of 96 atoms that repeats every 10.6 Å.", "In the compound the chemical potential of B is at most its element's, and wherever it is lower, the vacancy costs less by as much.", "Only the neutral defect was calculated, though in a crystal with a gap a charged one may cost less.", "The remaining notes are on the crystal's structure and ground state.", "The gap in r²SCAN is typically 20 to 30% too narrow, by our tests."], "caution": "Some of these results are doubtful; see the notes after them.", "structure": {"cell": {"a": 9.765, "b": 6.091, "c": 7.182, "beta": 132.7}, "sites": [["Al", "2a", 0, 0, 0], ["Al", "2a", 0.0951, 0, 0.6771], ["Al", "2a", 0.5158, 0, 0.004], ["Al", "4b", 0.2637, 0.2519, 0.5113], ["Al", "4b", 0.3422, 0.2446, 0.1726], ["B", "2a", 0.5887, 0, 0.6741], ["N", "2a", 0.3235, 0, 0.0039], ["N", "2a", 0.4203, 0, 0.6709], ["N", "2a", 0.7938, 0, 0.9766], ["N", "2a", 0.9055, 0, 0.6749], ["N", "4b", 0.0727, 0.2707, 0.5221], ["N", "4b", 0.1504, 0.2458, 0.1743]], "relaxed_in": "r²SCAN", "starting_structure": "an ordered model of a disordered alloy, made by putting other elements into a structure from the Materials Project or the Crystallography Open Database and relaxing it with the learned potential PET-OMat"}, "values": {"formation_energy_with_its_atom_put_in_its_element_eV": 6.52, "the_same_with_no_atom_moved_eV": 9.1, "element_as": "α-rhombohedral B (space group R-3m)", "change_of_net_moment_muB": 3.0}, "ground_state": {"method": "r²SCAN", "program": "dft", "energy_above_hull_meV_per_atom": 136, "magnetic_order": "none"}, "notes_on_the_results": {"notes": ["Relaxing moves the nearest atoms: 4 N by 0.39 to 0.52 Å outwards. The distances that shorten by 0.4 Å or more, to under 3.6 Å, are 1 Al–N from 3.21 to 2.77 Å and 7 Al–N from 3.72 to 3.27 Å.", "The crystal's gap in r²SCAN is 4.34 eV, and the vacancy leaves 3.0 empty states in it, about 1.1 eV above the valence band. Its filled levels lie up to about 0.2 eV above the valence band.", "Many real oxides, nitrides and halides trap a hole on one or two anions beside a cation's vacancy, and a functional without exact exchange tends to spread it. So such a vacancy's empty levels may lie much deeper in the gap, and nothing here shows that it is a shallow acceptor.", "A learned potential (PET-OMat) gave DFT its first guess, and found no other low minimum by pushing the atoms around this vacancy. From the undistorted crystal, DFT reached the same energy. Four further starting structures for DFT had a new bond between two of the vacancy's anions. Those gave no clearly lower form. Also relaxed: the same site from a starting structure with bonded anions, 1.47 eV higher (its largest move is N's 1.11 Å, its shortest new contact is N–N at 1.47 Å and its highest filled level lies about 0.9 eV above the valence band); the same site from a starting structure with bonded anions, 2.53 eV higher (its largest move is N's 0.91 Å, its shortest new contact is N–N at 1.43 Å and its highest filled level lies about 0.9 eV above the valence band); the same site from a starting structure with bonded anions, 2.92 eV higher (its largest move is N's 0.88 Å, its shortest new contact is N–N at 1.42 Å and its highest filled level lies about 0.8 eV above the valence band)."]}, "run_times": {"this_property": ["The learned potential PET-OMat, relaxations of a supercell with a vacancy (95 atoms, 1 defect position): 63 s on 16 vCPUs (AMD EPYC).", "r²SCAN relaxation in a fixed cell, 13 runs (8 k-points): from 23 s (96 atoms, 5 steps) to 76 s (95 atoms, spin-polarised, 7 steps) on 16 vCPUs (AMD EPYC), summing to 11 min.", "r²SCAN single point, 20 runs (95 atoms, spin-polarised): from 30 s (8 k-points) to 90 s (3×3×3 k-mesh) on 16 vCPUs (AMD EPYC), summing to 13 min.", "r²SCAN single point, 2 runs (16 atoms): 10 s (48 k-points) and 18 s (162 k-points) on 4 vCPUs (AMD EPYC).", "Together these used 6.5 vCPU-hours.", "Its runs, timed or not, include those on the perfect crystal, but not any shared ones behind its element's energy."]}}